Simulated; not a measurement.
{"formula": "BaCl2·H2O", "space_group": "Pnma", "property": "elastic stiffness", "method": {"name": "r²SCAN, from the stresses under strains of about 1% with the atoms relaxed, at 0 K", "program": "dft", "known_error": "In our tests of r²SCAN on semiconductors and insulators without moments, the bulk modulus was typically 6% from the measured one (167 crystals), and the shear modulus 4%, mostly too high (57)."}, "notes": ["The constants are the independent ones, in Voigt's notation, with x along a and y in the plane of a and b.", "The remaining notes are on the crystal's structure and ground state.", "The gap in r²SCAN is typically 20 to 30% too narrow, by our tests."], "caution": "Some of these results are doubtful; see the notes after them.", "structure": {"cell": {"a": 11, "b": 4.515, "c": 9.124}, "sites": [["Ba", "4c", 0.1916, 0.25, 0.1013], ["O", "4c", 0.1535, 0.25, 0.5912], ["H", "4c", 0.0824, 0.25, 0.6551], ["H", "4c", 0.1185, 0.25, 0.494], ["Cl", "4c", 0.3783, 0.25, 0.8297], ["Cl", "4c", 0.3967, 0.25, 0.377]], "relaxed_in": "r²SCAN", "starting_structure": "a calculated one from the Materials Project"}, "values": {"bulk_modulus_GPa": null, "shear_modulus_GPa": null, "young_modulus_GPa": null, "poisson_ratio": null, "elastically_stable": null, "elastic_constants_GPa": {"C11": 47.9, "C12": 24.2, "C13": 21.7, "C22": 51.1, "C23": 20.7, "C33": 43.6, "C44": 0.4, "C55": 9.7, "C66": 12.8}, "density_g_per_cm3": 3.32}, "measured": ["Measured: density 3.28 g/cm³ (orthorhombic)."], "ground_state": {"method": "r²SCAN", "program": "dft", "energy_above_hull_meV_per_atom": 1, "magnetic_order": "none"}, "notes_on_the_results": {"notes": ["Hill's mean would give a bulk modulus of 30.5 GPa and a shear modulus of 5.8 GPa. Those may be far off, and don't count as results, since the strain ε₄ costs too little to tell whether the crystal is mechanically stable."]}, "run_times": {"this_property": ["r²SCAN relaxation in a fixed cell for the elastic constants, 7 runs (24 atoms, 40 k-points): from 19 s (5 steps) to 25 s (6 steps) on 16 vCPUs (AMD EPYC), summing to 2.5 min."]}}